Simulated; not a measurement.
{"formula": "Hf6MoIn5", "space_group": "Cmmm", "property": "electric field gradients and quadrupole couplings", "method": {"name": "r²SCAN", "program": "dft", "known_error": "In our tests on 74 crystals, 83 quadrupole couplings of various elements lay typically 10% from the measured ones, and within 25% four times in five, though small ones can be far off."}, "notes": ["The gradients are for atoms at rest. Vzz is the tensor's principal value of largest size. A coupling is the size of eQVzz/h, for the isotope's tabulated quadrupole moment Q (Stone, IAEA, INDC(NDS)-0833, 2021). A site's number counts its element's sites in the structure's order.", "Spin–orbit coupling is left out, which can move the gradients at and beside Hf and In. In our tests it moved some heavy elements' by next to nothing, and Bi's in Bi₂Se₃ by over half."], "caution": "Some of these results are doubtful; see the notes after them.", "structure": {"cell": {"a": 4.397, "b": 13.433, "c": 8.475}, "sites": [["Hf", "4k", 0, 0, 0.2297], ["Hf", "8n", 0, 0.3365, 0.2395], ["Mo", "2b", 0.5, 0, 0], ["In", "2c", 0.5, 0, 0.5], ["In", "4i", 0, 0.1633, 0], ["In", "4j", 0, 0.1663, 0.5]], "relaxed_in": "r²SCAN", "starting_structure": "a calculated one from the Alexandria database"}, "values": {"sites": {"Hf1": {"Vzz_1e21_V_per_m2": -16.3, "asymmetry": 0.38, "isotope": "177Hf", "quadrupole_coupling_size_MHz": 1325, "highest_NQR_line_MHz": 280}, "Hf2": {"Vzz_1e21_V_per_m2": 11.2, "asymmetry": 0.9, "isotope": "177Hf", "quadrupole_coupling_size_MHz": 913, "highest_NQR_line_MHz": 179}, "Mo": {"Vzz_1e21_V_per_m2": 3.4, "asymmetry": 0.31, "isotope": "95Mo", "quadrupole_coupling_size_MHz": 1.81, "highest_NQR_line_MHz": 0.532}, "In1": {"Vzz_1e21_V_per_m2": -12.6, "asymmetry": 0.42, "Vzz_axis": "along c", "isotope": "115In", "quadrupole_coupling_size_MHz": 235, "highest_NQR_line_MHz": 38.6}, "In2": {"Vzz_1e21_V_per_m2": -7.71, "asymmetry": 0.26, "Vzz_axis": "along c", "isotope": "115In", "quadrupole_coupling_size_MHz": 144, "highest_NQR_line_MHz": 23.9}, "In3": {"Vzz_1e21_V_per_m2": -11.4, "asymmetry": 0.31, "Vzz_axis": "along c", "isotope": "115In", "quadrupole_coupling_size_MHz": 213, "highest_NQR_line_MHz": 35.2}}}, "ground_state": {"method": "r²SCAN", "program": "dft", "energy_above_hull_meV_per_atom": 53, "magnetic_order": "none"}, "notes_on_the_results": {"notes": ["By Löwdin's projections, In1's p orbital along the axis of Vzz holds 0.95 electrons, and the two across it 0.73 each on average; In2's p orbital along the axis of Vzz holds 0.92 electrons, and the two across it 0.79 each on average; In3's p orbital along the axis of Vzz holds 0.93 electrons, and the two across it 0.74 each on average. These counts move charge from anions to cations, so they compare only between sites with like neighbours, and to about 0.03 electron. In our tests such counts followed large changes of a gradient, but not always those of about 10%.", "At Hf1, Hf2 and Mo, a coarser mesh of k-points may change the gradient by up to a quarter, or by 0.04 × 10²¹ V/m² where it is small.", "Where the asymmetry is near 1, Vzz's sign and axis say little."]}, "run_times": {"this_property": ["r²SCAN single point with electric field gradients, 2 runs (12 atoms): 24 s (400 k-points) and 45 s (750 k-points) on 16 vCPUs (Intel Xeon).", "r²SCAN single point (12 atoms, 400 k-points): 19 s on 16 vCPUs (AMD EPYC).", "Together these used 23 vCPU-minutes."]}}